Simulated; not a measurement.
{"formula": "Ba2CuPuO6", "space_group": "I4/m", "property": "refractive index and optical absorption", "method": {"name": "r²SCAN by independent particles, moved to HSE06's gap, without excitons, local fields, phonons or spin–orbit coupling", "program": "dft", "known_error": "We have no test on magnets, and in our tests on 54 other crystals with direct gaps over 1.2 eV, it missed the refractive index measured below the gap by 3% on average."}, "notes": ["The onsets share the error of HSE06's gap. In our tests on nine magnetic oxides of copper, HSE06's gap was always wider than the measured one, by 1.4 eV on average.", "The remaining notes are on the crystal's structure and ground state.", "With spin–orbit coupling a gap in r²SCAN is usually too narrow, so it needn't be nearer the real one than the gap without.", "r²SCAN can choose the wrong magnetic order, or give one to a crystal that really has none."], "caution": "Some of these results are doubtful; see the notes after them.", "structure": {"cell": {"a": 5.744, "c": 8.796}, "sites": [["Ba", "4d", 0, 0.5, 0.25], ["Cu", "2a", 0, 0, 0], ["Pu", "2b", 0, 0, 0.5], ["O", "4e", 0, 0, 0.2779], ["O", "8h", 0.2212, 0.2611, 0]], "relaxed_in": "r²SCAN", "starting_structure": "a calculated one, made by putting other elements into a structure from the Materials Project or the Crystallography Open Database and relaxing it with the learned potential PET-OMat"}, "values": {"refractive_index_at_long_wavelengths": 2.25, "electronic_permittivity": 5.07, "refractive_index_at_589_nm": 2.36, "refractive_index_at_589_nm_by_polarisation": {"across c": 2.42, "along c": 2.25}, "birefringence_at_long_wavelengths": 0.108, "birefringence_at_589_nm": 0.17, "abbe_number": 14, "onset_of_direct_absorption_at_1_per_μm_eV": 3.34, "onset_above_band_gap_eV": 0.52, "onset_of_direct_absorption_at_10_per_μm_eV": 3.64, "direct_absorption_at_589_nm_per_μm": 0, "efficiency_of_an_ideal_solar_cell_0.5_μm_thick_by_direct_absorption_percent": 1.9}, "ground_state": {"method": "r²SCAN", "program": "dft", "energy_above_hull_meV_per_atom": 5, "magnetic_order": "antiferromagnetic", "kind_of_order_is_decided_in_this_method": false}, "notes_on_the_results": {"notes": ["Every transition is moved up by 1.83 eV, which makes the least direct gap 2.83 eV, as in HSE06. That is also its band gap.", "The transition across r²SCAN's least direct gap is forbidden or nearly so: its Kane energy 2|p|²/m is under 0.01 eV. The first transition at that point whose mean Kane energy is 1 eV or more lies 2.50 eV higher.", "Direct absorption that is under 1 per μm, but can still matter in a thick piece, begins at the least direct gap of 2.83 eV.", "Some polarisation reaches 1 per μm at 3.31 eV, and at 3.91 eV all of them do, a spread of 0.59 eV. By axis, it is first reached at 3.31 eV across c and 3.91 eV along c.", "Up to 10 eV, the mean ε₂, smoothed by 0.1 eV, has 6 peaks, of which the lowest in energy and the most prominent are 4.5 at 3.8 eV, 5.5 at 4.5 eV, 5.6 at 5.3 eV and 4.8 at 9.6 eV.", "Sunlight (AM1.5G) offers 2.9 mA/cm² above the band gap of 2.83 eV, of which a film 500 nm thick on a mirror, with no reflection at its front, absorbs 0.8. With only the radiative loss of a perfect absorber with that gap, a film's efficiency would be 1.9%. That is as uncertain as the absorption near the edge.", "The shift exceeds the gap that it corrects, so the strength of the absorption near the edge is uncertain. Where that absorption is strong, the index is uncertain too, even at long wavelengths. In a magnet one shift for all transitions is crude, and those within an ion's own shell, which colour many such crystals, are missing. If p, d or f levels of Pu form a band edge, spin–orbit coupling mixes them, which can brighten a weak or forbidden transition, though not one that parity forbids, and can shrink the spread between polarisations. r²SCAN misplaces the f levels of Pu, so the transitions from or to them are unreliable.", "Spin–orbit coupling, which is left out, narrows the band gap by an estimated 0.14 eV, and may move the onsets by as much. The Abbe number would be lower, with the edge so near to blue light.", "The remaining notes are on the crystal's structure and ground state.", "The magnetic order is undecided, since the lowest states are too close to rank with confidence.", "Without a U, the gap in r²SCAN of a compound with moments on an open d shell can be several times too narrow."]}, "run_times": {"this_property": ["HSE06 single point with band energies, 2 runs (20 atoms, 32 k-points, bands at 1 k-point, spin-polarised): 8.6 to 11 min each on 16 vCPUs.", "PBEsol+U single point, 2 runs (20 atoms, 8 k-points, spin-polarised): 14 s to 2.1 min each on 4 vCPUs (AMD EPYC).", "PBEsol+U search for the lowest filling of the orbitals (20 atoms, 8 k-points, spin-polarised, light settings): 86 s on 4 vCPUs (AMD EPYC).", "HSE06 single point with band energies, with its SCF unconverged (20 atoms, 32 k-points, bands at 1 k-point, spin-polarised): 1.8 min on 16 vCPUs (AMD EPYC).", "r²SCAN single point with independent-particle optics, 2 runs (20 atoms, 150 k-points, spin-polarised): 58 s (1 k-point for the optics, 71 empty bands) and 11 min (106 empty bands, k·p interpolation between the k-points) on 16 vCPUs (AMD EPYC).", "Together these used 8.9 vCPU-hours."]}}